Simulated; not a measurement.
{"formula": "Ti8CrGe2", "space_group": "Immm", "property": "Bader charges", "method": {"name": "r²SCAN, with Bader's analysis of the density", "program": "our DFT code", "known_error": "In our tests on over 100 crystals, our DFT code's and VASP's mean charges of an element differed by 0.01 e in the median, and by about 0.3 e at most, in perchlorates, where our DFT code's match a calculation with all the electrons."}, "notes": ["Sites are numbered by element in the order of the structure's list, and are given only where an element's atoms differ by 0.05 e or more.", "A Bader charge is not an oxidation state: in a salt it's usually smaller, and in an alloy it also counts how the atoms share the space.", "Our own script averages the atoms' charges, and gives any maximum of the density on a bond between two like atoms of a non-metal or metalloid to those atoms.", "Electrons between the atoms, as in an electride, count as an atom's unless the density has a maximum there.", "The remaining notes are on the crystal's structure and ground state.", "r²SCAN puts the magnetic metals Cr, Fe and Co too low in energy beside many of their compounds, so one that has been made can seem unstable, most of all where that element is among its competing phases.", "r²SCAN can give a metal moments that are too large, or that the real one lacks, and can choose the wrong order."], "values": {"mean_charges_e": {"Ti": 0.73, "Cr": -1.84, "Ge": -1.99}, "charges_of_unlike_sites_e": {"Ti1": 0.73, "Ti2": 0.77, "Ti3": 0.71}, "mean_basin_volumes_Å3": {"Ti": 13.2, "Cr": 21.0, "Ge": 25.0}}, "structure": {"cell": {"a": 4.556, "b": 6.002, "c": 12.92}, "sites": [["Ti", "4g", 0, 0.261, 0], ["Ti", "4i", 0, 0, 0.1763], ["Ti", "8l", 0, 0.2332, 0.3658], ["Cr", "2b", 0, 0.5, 0.5], ["Ge", "4j", 0.5, 0, 0.3136]], "relaxed_in": "r²SCAN", "starting_structure": "a calculated one from the Alexandria database"}, "ground_state": {"method": "r²SCAN", "program": "our DFT code", "energy_above_hull_meV_per_atom": 100, "magnetic_order": "antiferromagnetic"}, "run_times": {"this_property": ["Our DFT code, r²SCAN single point with Bader charges (22 atoms, 288 k-points, spin-polarised): 4.0 min on 16 vCPUs (Intel Xeon)."]}}